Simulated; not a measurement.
{"material": "Nb₄N₅ on Si(111)", "family": "metallic compounds on silicon and germanium", "design": {"semiconductor": "Si", "face": "(111)", "contact": "Nb4N5"}, "name": "Nb₄N₅ on Si(111)", "semiconductor": "Si", "semiconductor_face": "(111)", "contact": "Nb4N5", "contact_structure": "relaxed from COD 1539323", "contact_space_group": "I4/m", "spin": "none, so any magnetic order is left out", "terminating_element": null, "segregated_element": null, "method": "Periodic cells of alternating semiconductor and contact, each with two interfaces and its own orientation of the contact, which takes the strain. The learned potential PET-MAD chose each cell's endings and arrangement. Our DFT code then relaxed all but the semiconductor's middle in r²SCAN (PAW, 480 eV). A barrier joins r²SCAN's Fermi level to the bulk's HSE06 band edges through the electrostatic potential in that middle, with spin–orbit coupling in the valence edge. It and the interface energy are means of the cell's two interfaces. The interface energy is against the bulk semiconductor and the strained contact, whose strain energy is the learned potential's, at the chemical potentials given, which are in the middle of any range that is left free, and against the pure element for any added atoms. That with no reservoir has each cell at the potentials that favour it least, of those that the two crystals allow. A relaxation has settled once its forces are under 0.12 eV/Å and the next step promises under 0.03 eV, or once they are under 0.35 eV/Å and two steps have gained under 0.03 eV.", "check_against_measurements": {"summary": "This method failed its comparison with measurements on such contacts. Against published barriers of 12 compound contacts on Si and Ge, half of them sputtered nitrides and most with one reading, it was 0.30 eV off (root mean square). The difference between two contacts was 0.36 eV off, which is worse than the 0.26 eV of predicting none, and had the right sign in only 7 of 18 pairs that differ by 0.2 eV or more. Three of the nitrides, including the worst miss, had an amorphous layer at the interface, which the calculation lacks, but it fails without them too. SiGe and interface energies are unchecked. So these values are this method's, and aren't known to be a real contact's.", "properties": {}}, "notes": ["every interface is clean and at 0 K; the search lets the outer 3 to 4 Å of each crystal mix, which for a reactive metal can take up most or all of the contact, as that may be only 11 Å thick", "the search is short and can miss the lowest arrangement, and the barriers have no image lowering or band bending", "the k-mesh is shifted to leave out the zone's centre, so states at a band's very edge aren't sampled; a negative barrier means that the Fermi level lies in the band, and its size is rough", "VASP supplied the band edges' small steps from the k-mesh to the true extrema, and the spin–orbit shift"], "electron_barrier_eV": 0.52, "hole_barrier_eV": 0.6, "hse06_band_gap_eV": 1.12, "interface_energy_J_per_m2": 1.41, "interface_energy_with_no_reservoir_J_per_m2": 1.98, "values_are": "means over the cells", "cells_without_a_result": 0, "barrier_standard_error_eV": 0.13, "barrier_standard_error_is": "from these cells' scatter", "chemical_potentials_against_the_elements_eV": {"Si": 0.0, "Nb": -1.39, "N": -1.11}, "cells": [{"contact_face": "(110)", "contact_strains_percent": [4.5, -5.8], "area_angstrom2": 102.5, "formula": "N81Nb60Si128", "electron_barrier_eV": 0.74, "hole_barrier_eV": 0.38, "interface_energy_J_per_m2": 1.28, "k_mesh": [4, 2, 1], "largest_force_eV_per_angstrom": 0.102, "relaxation_settled": true, "thickest_mixed_layer_angstrom": 0.0, "contact_atoms": 141, "contact_atoms_over_3.6_angstrom_from_the_semiconductors": 100, "structure_from_the_learned_potential": {"lattice_angstrom": [[7.693, 0.0, 0.0], [0.0, 13.324, 0.0], [-3.898, 4.325, 40.934]], "species": ["Nb", "Nb", "Nb", "Nb", "Nb", "N", "N", "N", "N", "N", "N", "N", "N", "N", "Nb", "N", "Nb", "Nb", "Nb", "Nb", "Nb", "N", "N", "N", "N", "Nb", "Nb", "Nb", "Nb", "N", "N", "N", "N", "N", "N", "N", "Si", "Si", "Si", "Si", "Si", "Si", "Si", "Si", "Si", "Si", "Si", "Si", "Si", "Si", "Si", "Si", "Si", "Si", "Si", "Si", "Si", "Si", "Si", "Si", "Si", "Si", "Si", "Si", "Si", "Si", "Si", "Si", "Si", "Si", "Si", "Si", "Si", "Si", "Si", "Si", "Si", "Si", "Si", "Si", "Si", "Si", "Si", "Si", "Si", "Si", "Si", "Si", "Si", "Si", "Si", "Si", "Si", "Si", "Si", "Si", "Si", "Si", "Si", "Si", "Si", "Si", "Si", "Si", "Si", "Si", "Si", "Si", "Si", "Si", "Si", "Si", "Si", "Si", "Si", "Si", "Si", "Si", "Si", "Si", "Si", "Si", "Si", "Si", "Si", "Si", "Si", "Si", "Si", "Si", "Si", "Si", "Si", "Si", "Si", "Si", "Si", "Si", "Si", "Si", "Si", "Si", "Si", "Si", "Si", "Si", "Si", "Si", "Si", "Si", "Si", "Si", "Si", "Si", "Si", "Si", "Si", "Si", "Si", "Si", "Si", "Si", "Si", "Si", "N", "N", "N", "N", "N", "N", "N", "Nb", "Nb", "Nb", "Nb", "N", "N", "N", "Nb", "Nb", "Nb", "Nb", "Nb", "N", "N", "N", "N", "Nb", "N", "N", "N", "N", "N", "N", "Nb", "Nb", "Nb", "Nb", "Nb", "N", "N", "N", "N", "N", "Nb", "Nb", "Nb", "Nb", "Nb", "N", "N", "N", "N", "N", "Nb", "Nb", "Nb", "Nb", "Nb", "N", "N", "N", "N", "N", "Nb", "Nb", "Nb", "Nb", "Nb", "N", "N", "N", "N", "N", "N", "N", "N", "N", "N", "Nb", "Nb", "Nb", "Nb", "Nb", "N", "N", "N", "N", "N", "Nb", "Nb", "Nb", "Nb", "Nb", "N", "N", "N", "N", "N", "Nb", "Nb", "Nb", "Nb", "Nb", "N", "N", "N", "N", "N"], "cartesian_positions_angstrom": [[4.875, 10.957, -16.265], [0.476, 8.502, -16.114], [6.515, 3.11, -16.057], [1.928, 0.379, -16.06], [3.545, 5.784, -16.074], [5.105, 4.529, -16.062], [0.492, 1.85, -15.922], [2.026, 7.196, -15.965], [6.608, 9.939, -15.744], [3.664, 12.526, -15.746], [6.934, 6.916, -15.241], [2.258, 4.269, -15.192], [3.908, 9.474, -15.089], [0.708, 12.245, -15.084], [3.883, 2.899, -15.148], [5.401, 1.431, -15.071], [0.881, 5.774, -14.749], [2.451, 11.041, -14.716], [5.646, 8.304, -14.517], [7.034, 0.413, -14.426], [1.095, 2.763, -14.258], [2.614, 1.388, -14.234], [4.332, 6.67, -14.221], [7.275, 4.172, -14.186], [1.224, 9.434, -14.104], [7.372, 10.696, -14.079], [2.732, 8.056, -14.09], [5.438, 4.977, -13.9], [4.082, 0.165, -13.81], [6.062, 12.227, -13.234], [4.328, 3.565, -13.187], [1.624, 6.338, -13.106], [7.623, 1.525, -13.014], [2.784, 11.952, -13.053], [6.599, 8.932, -13.001], [4.11, 1.012, -11.923], [4.046, 2.717, -11.686], [3.686, 8.778, -11.567], [6.001, 12.056, -11.454], [1.875, 5.77, -11.462], [7.366, 8.83, -11.408], [0.05, 2.034, -11.35], [2.206, 11.992, -11.384], [5.851, 5.559, -11.356], [1.933, 3.432, -10.822], [1.773, 9.812, -10.676], [4.095, 13.148, -10.64], [3.884, 6.643, -10.588], [0.224, 13.151, -10.562], [5.54, 9.928, -10.555], [5.938, 3.374, -10.506], [7.658, 6.7, -10.504], [1.939, 3.358, -8.39], [1.864, 9.966, -8.302], [3.922, 0.055, -8.275], [3.834, 6.647, -8.245], [0.082, 13.265, -8.226], [5.687, 10.01, -8.22], [5.816, 3.314, -8.192], [7.68, 6.697, -8.18], [1.972, 1.143, -7.501], [3.777, 11.139, -7.482], [3.856, 4.423, -7.478], [0.039, 4.452, -7.462], [7.662, 11.063, -7.45], [5.852, 1.092, -7.449], [1.931, 7.776, -7.444], [5.733, 7.785, -7.443], [5.77, 7.773, -5.104], [1.923, 7.773, -5.104], [0.0, 11.104, -5.104], [5.77, 1.11, -5.104], [3.846, 11.104, -5.104], [1.923, 1.11, -5.104], [0.0, 4.442, -5.104], [3.846, 4.442, -5.104], [0.0, 8.883, -4.318], [3.846, 8.883, -4.318], [1.923, 12.214, -4.318], [0.0, 2.221, -4.318], [5.77, 12.214, -4.318], [3.846, 2.221, -4.318], [1.923, 5.552, -4.318], [5.77, 5.552, -4.318], [0.0, 8.883, -1.963], [3.846, 8.883, -1.963], [1.923, 12.214, -1.963], [0.0, 2.221, -1.963], [5.77, 12.214, -1.963], [3.846, 2.221, -1.963], [1.923, 5.552, -1.963], [5.77, 5.552, -1.963], [1.923, 9.993, -1.178], [5.77, 9.993, -1.178], [3.846, 13.324, -1.178], [1.923, 3.331, -1.178], [0.0, 0.0, -1.178], [5.77, 3.331, -1.178], [3.846, 6.662, -1.178], [0.0, 6.662, -1.178], [1.923, 9.993, 1.178], [5.77, 9.993, 1.178], [3.846, 13.324, 1.178], [1.923, 3.331, 1.178], [7.693, 13.324, 1.178], [5.77, 3.331, 1.178], [3.846, 6.662, 1.178], [7.693, 6.662, 1.178], [3.846, 11.104, 1.963], [0.0, 11.104, 1.963], [5.77, 1.11, 1.963], [3.846, 4.442, 1.963], [1.923, 1.11, 1.963], [0.0, 4.442, 1.963], [5.77, 7.773, 1.963], [1.923, 7.773, 1.963], [3.846, 11.104, 4.318], [7.693, 11.104, 4.318], [5.77, 1.11, 4.318], [3.846, 4.442, 4.318], [1.923, 1.11, 4.318], [7.693, 4.442, 4.318], [5.77, 7.773, 4.318], [1.923, 7.773, 4.318], [5.77, 12.214, 5.104], [1.923, 12.214, 5.104], [0.0, 2.221, 5.104], [5.77, 5.552, 5.104], [3.846, 2.221, 5.104], [1.923, 5.552, 5.104], [0.0, 8.883, 5.104], [3.846, 8.883, 5.104], [3.87, 2.265, 7.436], [5.687, 12.215, 7.444], [0.06, 2.214, 7.456], [7.65, 8.871, 7.456], [5.795, 5.536, 7.467], [1.869, 12.178, 7.471], [1.929, 5.556, 7.477], [3.854, 8.852, 7.482], [7.61, 13.304, 8.19], [3.765, 0.063, 8.184], [5.839, 3.3, 8.234], [1.894, 9.925, 8.241], [0.005, 6.666, 8.278], [3.871, 6.626, 8.287], [5.752, 10.013, 8.285], [1.975, 3.345, 8.312], [7.476, 0.052, 10.517], [3.665, 0.265, 10.503], [5.986, 3.315, 10.578], [1.889, 10.228, 10.58], [7.651, 6.671, 10.631], [3.962, 6.637, 10.655], [5.735, 10.065, 10.656], [2.02, 3.435, 10.694], [3.816, 11.397, 11.147], [1.593, 1.213, 11.392], [4.134, 4.394, 11.442], [7.656, 11.22, 11.442], [5.59, 1.16, 11.462], [5.789, 7.859, 11.53], [0.107, 4.497, 11.541], [1.955, 7.386, 11.661], [2.002, 9.098, 11.914], [3.51, 11.608, 12.851], [0.887, 1.098, 13.016], [4.819, 4.126, 13.054], [2.05, 6.602, 13.203], [0.27, 11.254, 13.192], [5.348, 0.873, 13.231], [2.319, 10.1, 13.71], [7.082, 13.059, 13.82], [3.971, 2.39, 14.097], [0.896, 5.05, 14.099], [2.413, 3.609, 14.103], [3.885, 8.952, 14.098], [6.973, 6.326, 14.146], [5.416, 7.605, 14.18], [4.135, 12.634, 14.326], [5.703, 4.669, 14.642], [1.168, 2.006, 14.694], [2.594, 7.383, 14.904], [5.758, 11.654, 14.94], [1.127, 8.824, 14.959], [4.338, 6.182, 15.154], [7.428, 3.54, 15.082], [7.367, 10.314, 15.05], [2.906, 0.842, 15.109], [2.91, 11.217, 15.538], [7.615, 0.45, 15.656], [4.662, 3.109, 15.855], [6.119, 8.657, 15.77], [1.519, 5.887, 16.044], [4.601, 10.06, 15.933], [0.002, 7.277, 16.026], [3.086, 4.558, 16.045], [1.715, 12.73, 16.14], [6.409, 2.093, 16.253], [0.373, 11.09, 16.789], [1.872, 2.984, 16.938], [3.461, 8.446, 16.851], [5.114, 0.536, 16.973], [6.459, 5.76, 16.979], [4.745, 6.784, 17.23], [6.284, 12.231, 17.025], [0.327, 4.363, 17.065], [1.65, 9.431, 17.086], [3.373, 1.595, 17.093], [0.555, 8.06, 17.984], [2.203, 0.059, 17.967], [3.679, 5.334, 18.01], [5.157, 10.795, 17.889], [6.809, 2.793, 18.027], [0.996, 11.851, 18.754], [2.54, 3.876, 18.839], [4.099, 9.316, 18.735], [5.699, 1.29, 18.928], [7.167, 6.601, 18.865], [5.406, 7.708, 19.058], [7.024, 13.034, 19.005], [0.837, 5.048, 19.074], [2.357, 10.307, 18.994], [3.957, 2.373, 19.067], [1.14, 8.768, 19.95], [2.688, 0.776, 19.872], [4.194, 6.101, 19.965], [5.77, 11.45, 19.84], [7.294, 3.421, 19.978], [7.395, 10.249, 19.889], [1.263, 2.221, 19.917], [2.743, 7.525, 19.957], [4.365, 12.941, 20.042], [5.86, 4.91, 20.031], [7.601, 7.165, 20.951], [1.487, 12.453, 20.768], [2.983, 4.472, 20.907], [4.526, 9.873, 20.798], [6.112, 1.855, 21.013], [6.178, 8.642, 20.9], [0.071, 0.659, 20.956], [1.539, 5.951, 20.973], [3.166, 11.349, 21.07], [4.656, 3.297, 20.989], [1.9, 9.722, 21.807], [3.415, 1.723, 21.858], [4.942, 7.073, 21.823], [6.514, 12.37, 21.81], [0.318, 4.352, 21.879], [6.3, 5.483, 22.093], [0.121, 10.789, 21.985], [1.678, 2.785, 22.002], [3.157, 8.077, 22.044], [4.843, 0.236, 22.084], [2.119, 6.62, 22.924], [3.665, 12.074, 22.926], [5.163, 4.019, 22.931], [6.697, 9.379, 22.866], [0.564, 1.257, 22.891], [2.538, 10.571, 23.721], [4.065, 2.58, 23.81], [5.614, 7.943, 23.694], [7.012, 13.036, 23.87], [1.036, 5.173, 23.791], [6.952, 6.302, 23.963], [0.845, 11.631, 23.868], [2.254, 3.527, 23.976], [3.849, 8.945, 23.914], [5.494, 1.135, 24.0]]}, "structure_relaxed_in_r2scan": {"lattice_angstrom": [[7.693, 0.0, 0.0], [0.0, 13.324, 0.0], [-3.852, 4.447, 41.016]], "species": ["Nb", "Nb", "Nb", "Nb", "Nb", "N", "N", "N", "N", "N", "N", "N", "N", "N", "Nb", "N", "Nb", "Nb", "Nb", "Nb", "Nb", "N", "N", "N", "N", "Nb", "Nb", "Nb", "Nb", "N", "N", "N", "N", "N", "N", "N", "Si", "Si", "Si", "Si", "Si", "Si", "Si", "Si", "Si", "Si", "Si", "Si", "Si", "Si", "Si", "Si", "Si", "Si", "Si", "Si", "Si", "Si", "Si", "Si", "Si", "Si", "Si", "Si", "Si", "Si", "Si", "Si", "Si", "Si", "Si", "Si", "Si", "Si", "Si", "Si", "Si", "Si", "Si", "Si", "Si", "Si", "Si", "Si", "Si", "Si", "Si", "Si", "Si", "Si", "Si", "Si", "Si", "Si", "Si", "Si", "Si", "Si", "Si", "Si", "Si", "Si", "Si", "Si", "Si", "Si", "Si", "Si", "Si", "Si", "Si", "Si", "Si", "Si", "Si", "Si", "Si", "Si", "Si", "Si", "Si", "Si", "Si", "Si", "Si", "Si", "Si", "Si", "Si", "Si", "Si", "Si", "Si", "Si", "Si", "Si", "Si", "Si", "Si", "Si", "Si", "Si", "Si", "Si", "Si", "Si", "Si", "Si", "Si", "Si", "Si", "Si", "Si", "Si", "Si", "Si", "Si", "Si", "Si", "Si", "Si", "Si", "Si", "Si", "N", "N", "N", "N", "N", "N", "N", "Nb", "Nb", "Nb", "Nb", "N", "N", "N", "Nb", "Nb", "Nb", "Nb", "Nb", "N", "N", "N", "N", "Nb", "N", "N", "N", "N", "N", "N", "Nb", "Nb", "Nb", "Nb", "Nb", "N", "N", "N", "N", "N", "Nb", "Nb", "Nb", "Nb", "Nb", "N", "N", "N", "N", "N", "Nb", "Nb", "Nb", "Nb", "Nb", "N", "N", "N", "N", "N", "Nb", "Nb", "Nb", "Nb", "Nb", "N", "N", "N", "N", "N", "N", "N", "N", "N", "N", "Nb", "Nb", "Nb", "Nb", "Nb", "N", "N", "N", "N", "N", "Nb", "Nb", "Nb", "Nb", "Nb", "N", "N", "N", "N", "N", "Nb", "Nb", "Nb", "Nb", "Nb", "N", "N", "N", "N", "N"], "cartesian_positions_angstrom": [[4.87, 10.902, -16.263], [0.487, 8.481, -15.978], [6.564, 3.117, -16.013], [1.944, 0.322, -16.113], [3.582, 5.788, -16.009], [5.133, 4.525, -16.199], [0.577, 1.846, -15.896], [1.938, 7.019, -16.051], [6.52, 9.884, -15.628], [3.657, 12.472, -15.751], [6.866, 6.89, -15.172], [2.264, 4.231, -15.244], [3.881, 9.429, -15.08], [0.674, 12.196, -15.134], [4.006, 2.97, -15.035], [5.402, 1.363, -15.094], [0.876, 5.785, -14.754], [2.429, 11.047, -14.68], [5.566, 8.275, -14.378], [7.062, 0.404, -14.452], [1.169, 2.756, -14.235], [2.662, 1.367, -14.252], [4.314, 6.653, -14.278], [7.346, 4.128, -14.168], [1.228, 9.442, -14.055], [7.363, 10.704, -14.033], [2.632, 7.98, -14.118], [5.505, 4.948, -13.969], [4.111, 0.205, -13.771], [6.106, 12.248, -13.207], [4.332, 3.534, -13.132], [1.649, 6.288, -13.091], [7.628, 1.494, -13.03], [2.788, 11.964, -13.057], [6.601, 8.962, -12.961], [4.119, 0.986, -11.904], [4.036, 2.703, -11.648], [3.69, 8.712, -11.56], [6.022, 12.047, -11.422], [1.854, 5.726, -11.439], [7.372, 8.8, -11.359], [0.027, 2.012, -11.355], [2.228, 11.98, -11.363], [5.82, 5.516, -11.388], [1.92, 3.399, -10.819], [1.781, 9.794, -10.695], [4.11, 13.123, -10.608], [3.874, 6.59, -10.583], [0.245, 13.138, -10.569], [5.529, 9.906, -10.57], [5.931, 3.356, -10.495], [7.626, 6.649, -10.521], [1.916, 3.354, -8.373], [1.866, 9.965, -8.308], [3.918, 0.062, -8.265], [3.827, 6.637, -8.245], [0.08, 13.258, -8.223], [5.675, 10.016, -8.229], [5.821, 3.32, -8.181], [7.666, 6.704, -8.193], [1.961, 1.145, -7.495], [3.772, 11.143, -7.48], [3.845, 4.417, -7.48], [0.033, 4.465, -7.457], [7.658, 11.055, -7.457], [5.853, 1.097, -7.448], [1.924, 7.772, -7.45], [5.72, 7.788, -7.446], [5.77, 7.773, -5.104], [1.923, 7.773, -5.104], [0.0, 11.104, -5.104], [5.77, 1.11, -5.104], [3.846, 11.104, -5.104], [1.923, 1.11, -5.104], [0.0, 4.442, -5.104], [3.846, 4.442, -5.104], [0.0, 8.883, -4.318], [3.846, 8.883, -4.318], [1.923, 12.214, -4.318], [0.0, 2.221, -4.318], [5.77, 12.214, -4.318], [3.846, 2.221, -4.318], [1.923, 5.552, -4.318], [5.77, 5.552, -4.318], [0.0, 8.883, -1.963], [3.846, 8.883, -1.963], [1.923, 12.214, -1.963], [0.0, 2.221, -1.963], [5.77, 12.214, -1.963], [3.846, 2.221, -1.963], [1.923, 5.552, -1.963], [5.77, 5.552, -1.963], [1.923, 9.993, -1.178], [5.77, 9.993, -1.178], [3.846, 13.324, -1.178], [1.923, 3.331, -1.178], [0.0, 0.0, -1.178], [5.77, 3.331, -1.178], [3.846, 6.662, -1.178], [0.0, 6.662, -1.178], [1.923, 9.993, 1.178], [5.77, 9.993, 1.178], [3.846, 13.324, 1.178], [1.923, 3.331, 1.178], [7.693, 13.324, 1.178], [5.77, 3.331, 1.178], [3.846, 6.662, 1.178], [7.693, 6.662, 1.178], [3.846, 11.104, 1.963], [0.0, 11.104, 1.963], [5.77, 1.11, 1.963], [3.846, 4.442, 1.963], [1.923, 1.11, 1.963], [0.0, 4.442, 1.963], [5.77, 7.773, 1.963], [1.923, 7.773, 1.963], [3.846, 11.104, 4.318], [7.693, 11.104, 4.318], [5.77, 1.11, 4.318], [3.846, 4.442, 4.318], [1.923, 1.11, 4.318], [7.693, 4.442, 4.318], [5.77, 7.773, 4.318], [1.923, 7.773, 4.318], [5.77, 12.214, 5.104], [1.923, 12.214, 5.104], [0.0, 2.221, 5.104], [5.77, 5.552, 5.104], [3.846, 2.221, 5.104], [1.923, 5.552, 5.104], [0.0, 8.883, 5.104], [3.846, 8.883, 5.104], [3.878, 2.272, 7.441], [5.692, 12.208, 7.446], [0.073, 2.214, 7.455], [7.661, 8.882, 7.465], [5.802, 5.532, 7.466], [1.882, 12.177, 7.474], [1.937, 5.565, 7.479], [3.863, 8.861, 7.491], [7.616, 13.3, 8.176], [3.776, 0.066, 8.177], [5.856, 3.298, 8.243], [1.906, 9.933, 8.27], [0.003, 6.673, 8.26], [3.887, 6.633, 8.275], [5.76, 10.018, 8.305], [1.982, 3.356, 8.306], [7.46, 0.072, 10.507], [3.664, 0.269, 10.503], [6.012, 3.352, 10.597], [1.874, 10.279, 10.61], [7.66, 6.712, 10.604], [3.959, 6.68, 10.642], [5.74, 10.087, 10.69], [2.035, 3.457, 10.693], [3.821, 11.412, 11.183], [1.601, 1.225, 11.34], [4.15, 4.437, 11.401], [7.648, 11.271, 11.471], [5.587, 1.184, 11.43], [5.803, 7.871, 11.518], [0.139, 4.552, 11.533], [1.957, 7.45, 11.61], [1.946, 9.142, 11.938], [3.546, 11.709, 12.895], [0.936, 1.087, 12.98], [4.815, 4.11, 13.023], [2.006, 6.642, 13.142], [0.259, 11.311, 13.228], [5.372, 0.871, 13.214], [2.27, 10.154, 13.737], [7.11, 13.24, 13.829], [3.941, 2.416, 14.085], [0.953, 5.068, 14.122], [2.4, 3.632, 14.057], [3.908, 8.993, 14.004], [6.979, 6.366, 14.231], [5.451, 7.68, 14.178], [4.1, 12.65, 14.393], [5.746, 4.714, 14.544], [1.103, 2.004, 14.688], [2.617, 7.414, 14.764], [5.78, 11.733, 14.999], [1.201, 8.931, 15.02], [4.373, 6.218, 15.13], [7.419, 3.61, 15.126], [7.403, 10.438, 15.082], [2.893, 0.925, 15.117], [2.884, 11.333, 15.646], [7.591, 0.491, 15.753], [4.723, 3.184, 15.822], [6.212, 8.77, 15.697], [1.635, 6.059, 16.065], [4.553, 10.075, 15.716], [0.06, 7.355, 16.048], [3.059, 4.578, 15.99], [1.728, 12.891, 16.221], [6.434, 2.142, 16.328], [0.377, 11.199, 16.834], [1.86, 3.043, 16.962], [3.501, 8.553, 16.832], [5.088, 0.574, 16.953], [6.486, 5.89, 16.963], [4.757, 6.858, 17.242], [6.28, 12.334, 17.15], [0.441, 4.518, 17.031], [1.699, 9.553, 17.139], [3.468, 1.818, 17.074], [0.59, 8.158, 18.0], [2.248, 0.132, 18.043], [3.714, 5.388, 18.005], [5.16, 10.846, 17.842], [6.883, 2.882, 18.049], [0.999, 11.901, 18.827], [2.586, 3.968, 18.878], [4.151, 9.394, 18.76], [5.743, 1.353, 18.962], [7.19, 6.668, 18.87], [5.455, 7.807, 19.069], [7.071, 13.132, 19.09], [0.904, 5.158, 19.081], [2.414, 10.391, 19.05], [3.999, 2.461, 19.09], [1.17, 8.851, 19.989], [2.689, 0.811, 19.916], [4.23, 6.166, 19.953], [5.754, 11.501, 19.809], [7.327, 3.482, 19.955], [7.424, 10.372, 19.932], [1.323, 2.321, 19.983], [2.789, 7.616, 19.974], [4.412, 13.031, 20.13], [5.938, 5.015, 20.042], [7.628, 7.236, 20.977], [1.501, 12.513, 20.838], [3.033, 4.572, 20.936], [4.513, 9.931, 20.829], [6.151, 1.918, 21.039], [6.216, 8.755, 20.98], [0.139, 0.764, 21.099], [1.615, 6.059, 21.048], [3.215, 11.472, 21.187], [4.714, 3.402, 20.967], [1.899, 9.796, 21.868], [3.467, 1.822, 21.874], [4.962, 7.119, 21.861], [6.516, 12.441, 21.906], [0.378, 4.426, 21.905], [6.408, 5.622, 22.112], [0.132, 10.877, 22.029], [1.7, 2.85, 22.082], [3.207, 8.194, 22.068], [4.847, 0.288, 22.171], [2.208, 6.719, 23.006], [3.687, 12.175, 23.063], [5.253, 4.152, 22.95], [6.744, 9.466, 22.933], [0.561, 1.329, 23.013], [2.538, 10.629, 23.825], [4.14, 2.706, 23.77], [5.687, 8.0, 23.708], [6.923, 13.007, 24.037], [1.11, 5.262, 23.806], [7.049, 6.388, 24.051], [0.862, 11.695, 23.939], [2.318, 3.579, 24.124], [3.934, 9.013, 23.994], [5.446, 1.222, 24.119]]}}, {"contact_face": "(101)", "contact_strains_percent": [-3.2, -5.1], "area_angstrom2": 51.3, "formula": "N35Nb24Si61", "electron_barrier_eV": 0.27, "hole_barrier_eV": 0.85, "interface_energy_J_per_m2": 1.33, "rough_electron_barriers_at_the_semiconductors_upper_and_lower_faces_from_the_field_in_its_middle_eV": [0.41, 0.14], "k_mesh": [4, 4, 1], "largest_force_eV_per_angstrom": 0.15, "relaxation_settled": true, "thickest_mixed_layer_angstrom": 1.0, "contact_atoms": 59, "contact_atoms_over_3.6_angstrom_from_the_semiconductors": 32, "structure_from_the_learned_potential": {"lattice_angstrom": [[0.0, 6.662, 0.0], [-7.693, 0.0, 0.0], [3.568, 0.774, 35.77]], "species": ["N", "N", "Nb", "Nb", "N", "N", "Nb", "Nb", "N", "N", "Nb", "Nb", "N", "N", "Si", "N", "Si", "Si", "Si", "N", "Si", "Si", "Si", "Si", "Si", "Si", "Si", "Si", "Si", "Si", "Si", "Si", "Si", "Si", "Si", "Si", "Si", "Si", "Si", "Si", "Si", "Si", "Si", "Si", "Si", "Si", "Si", "Si", "Si", "Si", "Si", "Si", "Si", "Si", "Si", "Si", "Si", "Si", "Si", "Si", "Si", "Si", "Si", "Si", "Si", "Si", "Si", "Si", "Si", "Si", "Si", "Si", "Si", "Si", "Si", "Si", "N", "Si", "N", "N", "N", "N", "Nb", "N", "Nb", "N", "Nb", "Nb", "N", "N", "Nb", "Nb", "N", "N", "Nb", "Nb", "N", "N", "N", "N", "Nb", "Nb", "N", "N", "Nb", "Nb", "N", "N", "Nb", "Nb", "N", "N", "Nb", "Nb", "N", "N", "N", "N", "Nb", "Nb"], "cartesian_positions_angstrom": [[-2.521, 6.24, -15.618], [-6.385, 2.902, -15.654], [-5.796, 4.897, -15.234], [-1.954, 1.558, -15.207], [-5.189, 0.193, -14.928], [-1.368, 3.539, -14.803], [-4.578, 2.255, -14.643], [-0.756, 5.526, -14.471], [-0.263, 0.82, -14.18], [-4.121, 4.204, -14.147], [-7.455, 2.789, -13.907], [-3.656, 6.189, -13.848], [-3.019, 1.58, -13.317], [-6.83, 4.81, -13.285], [-5.619, 1.57, -12.346], [-5.011, 6.567, -11.957], [-1.88, 5.474, -11.76], [-6.311, 5.391, -11.734], [-3.053, 2.017, -11.62], [-4.641, 2.596, -11.346], [-7.601, 2.202, -11.206], [-3.619, 6.603, -10.758], [-1.675, 3.487, -10.606], [-0.218, 6.638, -10.582], [-5.792, 3.486, -10.439], [-3.872, 6.641, -8.353], [-1.903, 3.337, -8.252], [-0.04, 6.634, -8.242], [-5.727, 3.361, -8.131], [-5.781, 1.089, -7.496], [-1.961, 1.101, -7.488], [-3.801, 4.47, -7.444], [-7.69, 4.437, -7.43], [-5.77, 1.11, -5.104], [0.0, 4.442, -5.104], [-1.923, 1.11, -5.104], [-3.846, 4.442, -5.104], [-3.846, 2.221, -4.318], [-5.77, 5.552, -4.318], [0.0, 2.221, -4.318], [-1.923, 5.552, -4.318], [-3.846, 2.221, -1.963], [-5.77, 5.552, -1.963], [0.0, 2.221, -1.963], [-1.923, 5.552, -1.963], [-1.923, 3.331, -1.178], [-3.846, 6.662, -1.178], [-5.77, 3.331, -1.178], [0.0, 6.662, -1.178], [-1.923, 3.331, 1.178], [-3.846, 6.662, 1.178], [-5.77, 3.331, 1.178], [0.0, 6.662, 1.178], [0.0, 4.442, 1.963], [-1.923, 1.11, 1.963], [-3.846, 4.442, 1.963], [-5.77, 1.11, 1.963], [0.0, 4.442, 4.318], [-1.923, 1.11, 4.318], [-3.846, 4.442, 4.318], [-5.77, 1.11, 4.318], [-5.77, 5.552, 5.104], [0.0, 2.221, 5.104], [-1.923, 5.552, 5.104], [-3.846, 2.221, 5.104], [-3.902, 2.222, 7.413], [-1.946, 5.518, 7.447], [-5.751, 5.515, 7.484], [-7.605, 2.224, 7.522], [-1.939, 3.241, 8.078], [-3.851, 0.045, 8.217], [-7.7, 6.625, 8.234], [-5.685, 3.366, 8.487], [-4.889, 0.336, 10.292], [-1.926, 3.276, 10.37], [-0.485, 6.08, 10.448], [-1.707, 4.979, 10.605], [-4.993, 3.774, 10.869], [-4.689, 5.505, 11.115], [-0.81, 2.256, 11.174], [-3.43, 3.1, 11.382], [-7.382, 6.308, 11.899], [-6.839, 1.649, 12.282], [-6.072, 3.592, 12.309], [-2.866, 5.064, 12.359], [-2.418, 0.317, 12.714], [-1.86, 2.262, 12.971], [-5.74, 5.606, 13.058], [-5.162, 0.944, 13.334], [-1.306, 4.28, 13.399], [-0.736, 6.226, 13.801], [-4.631, 2.89, 13.828], [-0.161, 1.587, 14.099], [-4.0, 4.888, 14.159], [-3.602, 0.258, 14.485], [-7.375, 3.617, 14.382], [-6.74, 5.628, 14.947], [-2.912, 2.264, 14.902], [-1.854, 6.312, 15.646], [-5.676, 2.942, 15.598], [-5.001, 4.981, 16.016], [-1.154, 1.662, 16.006], [-0.642, 3.669, 16.356], [-4.524, 0.332, 16.446], [-0.131, 5.706, 16.742], [-3.959, 2.376, 16.723], [-3.399, 4.291, 17.139], [-7.249, 0.967, 17.131], [-2.833, 6.2, 17.559], [-6.659, 2.886, 17.511], [-2.272, 1.58, 17.836], [-6.132, 4.922, 17.864], [-5.665, 0.271, 18.261], [-1.791, 3.6, 18.222], [-1.115, 5.608, 18.664], [-4.965, 2.271, 18.658], [-3.937, 6.297, 19.401], [-0.032, 2.968, 19.318], [-7.083, 5.003, 19.832], [-3.238, 1.638, 19.776]]}, "structure_relaxed_in_r2scan": {"lattice_angstrom": [[0.0, 6.662, 0.0], [-7.693, 0.0, 0.0], [3.358, 0.505, 35.851]], "species": ["N", "N", "Nb", "Nb", "N", "N", "Nb", "Nb", "N", "N", "Nb", "Nb", "N", "N", "Si", "N", "Si", "Si", "Si", "N", "Si", "Si", "Si", "Si", "Si", "Si", "Si", "Si", "Si", "Si", "Si", "Si", "Si", "Si", "Si", "Si", "Si", "Si", "Si", "Si", "Si", "Si", "Si", "Si", "Si", "Si", "Si", "Si", "Si", "Si", "Si", "Si", "Si", "Si", "Si", "Si", "Si", "Si", "Si", "Si", "Si", "Si", "Si", "Si", "Si", "Si", "Si", "Si", "Si", "Si", "Si", "Si", "Si", "Si", "Si", "Si", "N", "Si", "N", "N", "N", "N", "Nb", "N", "Nb", "N", "Nb", "Nb", "N", "N", "Nb", "Nb", "N", "N", "Nb", "Nb", "N", "N", "N", "N", "Nb", "Nb", "N", "N", "Nb", "Nb", "N", "N", "Nb", "Nb", "N", "N", "Nb", "Nb", "N", "N", "N", "N", "Nb", "Nb"], "cartesian_positions_angstrom": [[-2.587, 6.322, -15.615], [-6.434, 2.98, -15.617], [-5.859, 4.994, -15.231], [-2.014, 1.668, -15.218], [-5.234, 0.286, -14.932], [-1.417, 3.63, -14.834], [-4.609, 2.34, -14.618], [-0.774, 5.616, -14.49], [-0.306, 0.875, -14.126], [-4.153, 4.258, -14.113], [-7.55, 2.824, -13.896], [-3.718, 6.221, -13.872], [-3.019, 1.598, -13.321], [-6.864, 4.848, -13.286], [-5.638, 1.593, -12.332], [-5.046, 6.588, -11.927], [-1.897, 5.507, -11.766], [-6.336, 5.387, -11.725], [-3.065, 2.025, -11.624], [-4.651, 2.605, -11.347], [-7.617, 2.206, -11.148], [-3.641, 6.633, -10.745], [-1.705, 3.515, -10.625], [-0.245, 6.632, -10.567], [-5.794, 3.491, -10.435], [-3.884, 6.635, -8.347], [-1.907, 3.33, -8.268], [-0.054, 6.627, -8.238], [-5.737, 3.356, -8.139], [-5.793, 1.085, -7.494], [-1.969, 1.094, -7.488], [-3.81, 4.461, -7.445], [-7.699, 4.427, -7.431], [-5.77, 1.11, -5.104], [0.0, 4.442, -5.104], [-1.923, 1.11, -5.104], [-3.846, 4.442, -5.104], [-3.846, 2.221, -4.318], [-5.77, 5.552, -4.318], [0.0, 2.221, -4.318], [-1.923, 5.552, -4.318], [-3.846, 2.221, -1.963], [-5.77, 5.552, -1.963], [0.0, 2.221, -1.963], [-1.923, 5.552, -1.963], [-1.923, 3.331, -1.178], [-3.846, 6.662, -1.178], [-5.77, 3.331, -1.178], [0.0, 6.662, -1.178], [-1.923, 3.331, 1.178], [-3.846, 6.662, 1.178], [-5.77, 3.331, 1.178], [0.0, 6.662, 1.178], [0.0, 4.442, 1.963], [-1.923, 1.11, 1.963], [-3.846, 4.442, 1.963], [-5.77, 1.11, 1.963], [0.0, 4.442, 4.318], [-1.923, 1.11, 4.318], [-3.846, 4.442, 4.318], [-5.77, 1.11, 4.318], [-5.77, 5.552, 5.104], [0.0, 2.221, 5.104], [-1.923, 5.552, 5.104], [-3.846, 2.221, 5.104], [-3.843, 2.205, 7.414], [-1.935, 5.553, 7.452], [-5.778, 5.53, 7.498], [-7.59, 2.194, 7.499], [-1.883, 3.283, 8.053], [-3.858, 0.027, 8.269], [-7.721, 6.637, 8.344], [-5.657, 3.336, 8.384], [-4.979, 0.238, 10.378], [-1.905, 3.19, 10.343], [-0.808, 6.471, 10.606], [-1.703, 4.95, 10.697], [-4.992, 3.658, 10.708], [-4.813, 5.378, 11.132], [-1.052, 1.738, 11.061], [-3.436, 2.997, 11.208], [-7.545, 6.216, 12.005], [-6.94, 1.525, 12.423], [-6.058, 3.317, 12.012], [-2.99, 4.886, 12.33], [-2.679, 0.142, 12.744], [-2.099, 2.058, 13.029], [-6.036, 5.282, 13.057], [-5.411, 0.696, 13.432], [-1.504, 4.066, 13.436], [-0.964, 6.072, 13.9], [-4.944, 2.723, 13.925], [-0.374, 1.394, 14.196], [-4.232, 4.677, 14.133], [-3.876, 0.03, 14.528], [-7.748, 3.412, 14.626], [-6.945, 5.406, 14.977], [-3.179, 2.052, 14.928], [-2.106, 6.137, 15.725], [-5.919, 2.797, 15.714], [-5.16, 4.794, 16.064], [-1.361, 1.465, 16.059], [-0.963, 3.488, 16.519], [-4.803, 0.152, 16.515], [-0.334, 5.478, 16.747], [-4.166, 2.117, 16.766], [-3.645, 4.09, 17.204], [-7.503, 0.78, 17.203], [-3.092, 6.055, 17.656], [-6.918, 2.729, 17.637], [-2.491, 1.38, 17.947], [-6.348, 4.726, 17.938], [-5.998, 0.084, 18.361], [-2.127, 3.406, 18.355], [-1.367, 5.379, 18.732], [-5.216, 2.046, 18.731], [-4.202, 6.105, 19.428], [-0.308, 2.788, 19.386], [-7.322, 4.789, 19.91], [-3.486, 1.426, 19.883]]}}, {"contact_face": "(101)", "contact_strains_percent": [-3.2, -5.1], "area_angstrom2": 51.3, "formula": "N32Nb24Si65", "electron_barrier_eV": 0.55, "hole_barrier_eV": 0.57, "interface_energy_J_per_m2": 1.61, "rough_electron_barriers_at_the_semiconductors_upper_and_lower_faces_from_the_field_in_its_middle_eV": [0.7, 0.39], "k_mesh": [4, 4, 1], "largest_force_eV_per_angstrom": 0.084, "relaxation_settled": true, "thickest_mixed_layer_angstrom": 0.9, "contact_atoms": 56, "contact_atoms_over_3.6_angstrom_from_the_semiconductors": 31, "structure_from_the_learned_potential": {"lattice_angstrom": [[0.0, 6.662, 0.0], [-7.693, 0.0, 0.0], [1.923, 1.7, 37.055]], "species": ["N", "N", "Nb", "Nb", "N", "N", "Nb", "Nb", "N", "N", "Nb", "Nb", "N", "N", "Si", "N", "N", "Si", "Si", "Si", "Si", "Si", "Si", "Si", "Si", "Si", "Si", "Si", "Si", "Si", "Si", "Si", "Si", "Si", "Si", "Si", "Si", "Si", "Si", "Si", "Si", "Si", "Si", "Si", "Si", "Si", "Si", "Si", "Si", "Si", "Si", "Si", "Si", "Si", "Si", "Si", "Si", "Si", "Si", "Si", "Si", "Si", "Si", "Si", "Si", "Si", "Si", "Si", "Si", "Si", "Si", "Si", "Si", "Si", "Si", "Si", "Si", "Si", "Si", "Si", "Si", "N", "N", "Nb", "Nb", "N", "N", "Nb", "Nb", "N", "N", "Nb", "Nb", "N", "N", "Nb", "Nb", "N", "N", "N", "N", "Nb", "Nb", "N", "N", "Nb", "Nb", "N", "N", "Nb", "Nb", "N", "N", "Nb", "Nb", "N", "N", "N", "N", "Nb", "Nb"], "cartesian_positions_angstrom": [[-5.675, 4.92, -15.633], [-1.756, 1.531, -15.636], [-6.273, 2.944, -15.245], [-2.424, 6.254, -15.147], [-2.948, 4.295, -14.865], [-6.789, 0.946, -14.695], [-3.469, 2.365, -14.574], [-7.49, 5.521, -14.435], [-0.252, 3.612, -14.066], [-4.219, 0.308, -14.124], [-4.663, 4.843, -13.927], [-0.888, 1.724, -13.731], [-5.128, 2.713, -13.315], [-1.413, 6.279, -13.243], [-5.734, 0.905, -13.271], [-6.151, 5.864, -12.781], [-2.566, 2.501, -12.411], [-4.151, 2.188, -11.739], [-1.769, 5.732, -11.614], [-7.31, 2.026, -11.33], [-1.588, 3.35, -11.165], [-5.881, 5.57, -11.092], [-3.832, 6.659, -10.696], [-5.64, 3.362, -10.416], [-0.071, 6.669, -10.282], [-1.938, 3.328, -8.538], [-3.818, 0.016, -8.315], [-5.736, 3.338, -8.116], [-0.039, 6.652, -8.021], [-3.776, 4.453, -7.488], [-1.958, 1.186, -7.471], [-0.057, 4.383, -7.467], [-5.741, 1.089, -7.438], [-5.77, 1.11, -5.104], [0.0, 4.442, -5.104], [-1.923, 1.11, -5.104], [-3.846, 4.442, -5.104], [-3.846, 2.221, -4.318], [-5.77, 5.552, -4.318], [0.0, 2.221, -4.318], [-1.923, 5.552, -4.318], [-3.846, 2.221, -1.963], [-5.77, 5.552, -1.963], [0.0, 2.221, -1.963], [-1.923, 5.552, -1.963], [-1.923, 3.331, -1.178], [-3.846, 6.662, -1.178], [-5.77, 3.331, -1.178], [0.0, 6.662, -1.178], [-1.923, 3.331, 1.178], [-3.846, 6.662, 1.178], [-5.77, 3.331, 1.178], [0.0, 6.662, 1.178], [0.0, 4.442, 1.963], [-1.923, 1.11, 1.963], [-3.846, 4.442, 1.963], [-5.77, 1.11, 1.963], [0.0, 4.442, 4.318], [-1.923, 1.11, 4.318], [-3.846, 4.442, 4.318], [-5.77, 1.11, 4.318], [-5.77, 5.552, 5.104], [0.0, 2.221, 5.104], [-1.923, 5.552, 5.104], [-3.846, 2.221, 5.104], [-3.803, 2.248, 7.437], [-5.833, 5.564, 7.454], [-7.693, 2.197, 7.468], [-1.93, 5.538, 7.498], [-3.893, 0.021, 8.134], [-5.751, 3.324, 8.152], [-1.881, 3.311, 8.345], [-0.041, 6.668, 8.375], [-3.991, 0.037, 10.433], [-5.644, 3.298, 10.46], [-1.823, 3.294, 10.752], [-0.057, 0.023, 10.807], [-3.777, 4.51, 11.21], [-7.461, 4.378, 11.451], [-2.182, 1.015, 11.531], [-5.78, 1.201, 11.542], [-7.018, 3.991, 13.108], [-2.881, 0.658, 13.132], [-3.672, 5.363, 13.704], [-7.478, 1.967, 13.708], [-4.128, 3.363, 13.966], [-0.282, 6.648, 13.988], [-4.576, 1.39, 14.24], [-0.722, 4.685, 14.458], [-5.229, 6.036, 14.57], [-1.385, 2.696, 14.619], [-5.82, 4.057, 15.0], [-1.964, 0.714, 15.058], [-6.384, 2.052, 15.392], [-2.554, 5.383, 15.417], [-6.82, 0.024, 15.776], [-2.99, 3.363, 15.781], [-3.675, 1.355, 16.171], [-7.512, 4.661, 16.23], [-4.715, 3.993, 16.892], [-0.854, 0.659, 16.933], [-1.573, 5.319, 17.342], [-5.399, 1.984, 17.302], [-5.884, 6.632, 17.732], [-2.036, 3.294, 17.731], [-6.415, 4.581, 18.034], [-2.593, 1.252, 18.024], [-3.164, 6.007, 18.435], [-6.996, 2.67, 18.422], [-3.722, 4.092, 18.827], [-7.575, 0.761, 18.844], [-4.306, 2.05, 19.128], [-0.407, 5.365, 19.151], [-0.896, 3.357, 19.569], [-4.765, 0.021, 19.568], [-5.427, 4.656, 19.954], [-1.583, 1.323, 19.952], [-2.649, 3.984, 20.664], [-6.515, 0.659, 20.716], [-7.119, 5.28, 21.105], [-3.254, 1.931, 20.957]]}, "structure_relaxed_in_r2scan": {"lattice_angstrom": [[0.0, 6.662, 0.0], [-7.693, 0.0, 0.0], [1.889, 1.799, 37.058]], "species": ["N", "N", "Nb", "Nb", "N", "N", "Nb", "Nb", "N", "N", "Nb", "Nb", "N", "N", "Si", "N", "N", "Si", "Si", "Si", "Si", "Si", "Si", "Si", "Si", "Si", "Si", "Si", "Si", "Si", "Si", "Si", "Si", "Si", "Si", "Si", "Si", "Si", "Si", "Si", "Si", "Si", "Si", "Si", "Si", "Si", "Si", "Si", "Si", "Si", "Si", "Si", "Si", "Si", "Si", "Si", "Si", "Si", "Si", "Si", "Si", "Si", "Si", "Si", "Si", "Si", "Si", "Si", "Si", "Si", "Si", "Si", "Si", "Si", "Si", "Si", "Si", "Si", "Si", "Si", "Si", "N", "N", "Nb", "Nb", "N", "N", "Nb", "Nb", "N", "N", "Nb", "Nb", "N", "N", "Nb", "Nb", "N", "N", "N", "N", "Nb", "Nb", "N", "N", "Nb", "Nb", "N", "N", "Nb", "Nb", "N", "N", "Nb", "Nb", "N", "N", "N", "N", "Nb", "Nb"], "cartesian_positions_angstrom": [[-5.618, 4.847, -15.686], [-1.737, 1.459, -15.682], [-6.275, 2.884, -15.275], [-2.386, 6.192, -15.212], [-2.966, 4.241, -14.904], [-6.78, 0.872, -14.704], [-3.408, 2.292, -14.522], [-7.459, 5.438, -14.477], [-0.275, 3.584, -14.044], [-4.201, 0.253, -14.163], [-4.657, 4.768, -13.953], [-0.844, 1.702, -13.769], [-5.117, 2.597, -13.288], [-1.425, 6.253, -13.288], [-5.717, 0.839, -13.294], [-6.12, 5.824, -12.784], [-2.582, 2.518, -12.379], [-4.157, 2.188, -11.728], [-1.761, 5.744, -11.65], [-7.318, 2.027, -11.322], [-1.584, 3.372, -11.181], [-5.902, 5.556, -11.08], [-3.848, 6.639, -10.701], [-5.655, 3.36, -10.41], [-0.072, 6.679, -10.288], [-1.932, 3.321, -8.54], [-3.819, 0.011, -8.304], [-5.738, 3.34, -8.111], [-0.047, 6.655, -8.023], [-3.766, 4.445, -7.492], [-1.966, 1.184, -7.462], [-0.062, 4.384, -7.467], [-5.743, 1.087, -7.44], [-5.77, 1.11, -5.104], [0.0, 4.442, -5.104], [-1.923, 1.11, -5.104], [-3.846, 4.442, -5.104], [-3.846, 2.221, -4.318], [-5.77, 5.552, -4.318], [0.0, 2.221, -4.318], [-1.923, 5.552, -4.318], [-3.846, 2.221, -1.963], [-5.77, 5.552, -1.963], [0.0, 2.221, -1.963], [-1.923, 5.552, -1.963], [-1.923, 3.331, -1.178], [-3.846, 6.662, -1.178], [-5.77, 3.331, -1.178], [0.0, 6.662, -1.178], [-1.923, 3.331, 1.178], [-3.846, 6.662, 1.178], [-5.77, 3.331, 1.178], [0.0, 6.662, 1.178], [0.0, 4.442, 1.963], [-1.923, 1.11, 1.963], [-3.846, 4.442, 1.963], [-5.77, 1.11, 1.963], [0.0, 4.442, 4.318], [-1.923, 1.11, 4.318], [-3.846, 4.442, 4.318], [-5.77, 1.11, 4.318], [-5.77, 5.552, 5.104], [0.0, 2.221, 5.104], [-1.923, 5.552, 5.104], [-3.846, 2.221, 5.104], [-3.802, 2.249, 7.43], [-5.843, 5.562, 7.46], [-7.688, 2.198, 7.47], [-1.923, 5.539, 7.498], [-3.896, 0.018, 8.107], [-5.745, 3.318, 8.172], [-1.881, 3.304, 8.327], [-0.044, 6.677, 8.389], [-3.994, 0.02, 10.396], [-5.623, 3.296, 10.485], [-1.838, 3.298, 10.739], [-0.074, 0.029, 10.851], [-3.771, 4.526, 11.234], [-7.458, 4.378, 11.424], [-2.229, 1.012, 11.534], [-5.742, 1.179, 11.536], [-7.061, 3.974, 13.092], [-2.922, 0.656, 13.138], [-3.738, 5.336, 13.743], [-7.578, 1.928, 13.67], [-4.191, 3.361, 13.928], [-0.353, 6.623, 13.955], [-4.68, 1.442, 14.212], [-0.808, 4.681, 14.381], [-5.317, 6.065, 14.583], [-1.449, 2.715, 14.632], [-5.933, 4.078, 14.979], [-2.067, 0.768, 15.055], [-6.487, 2.081, 15.389], [-2.645, 5.427, 15.458], [-6.862, 0.037, 15.713], [-3.026, 3.37, 15.759], [-3.754, 1.399, 16.196], [-7.586, 4.744, 16.244], [-4.787, 3.988, 16.849], [-0.916, 0.658, 16.916], [-1.69, 5.351, 17.273], [-5.518, 2.021, 17.255], [-5.934, 6.661, 17.712], [-2.062, 3.336, 17.722], [-6.465, 4.644, 18.052], [-2.654, 1.338, 18.029], [-3.214, 6.039, 18.419], [-7.061, 2.709, 18.415], [-3.807, 4.087, 18.827], [-7.659, 0.773, 18.839], [-4.416, 2.105, 19.104], [-0.5, 5.414, 19.148], [-0.9, 3.4, 19.593], [-4.742, 0.072, 19.545], [-5.474, 4.744, 19.96], [-1.646, 1.397, 19.961], [-2.664, 3.996, 20.671], [-6.547, 0.67, 20.672], [-7.171, 5.318, 21.089], [-3.369, 1.993, 20.939]]}}], "notes_on_the_results": {"notes": ["the search could add or remove atoms at the chemical potentials given, as if from a reservoir, and the interface energy includes what that gained; had the two crystals been their only source, with pure elements left over, the same cells would give 1.98 J/m², or less if those elements reacted in turn"]}, "run_times": ["structure search with the learned potential PET-MAD, 5 runs (120 to 269 atoms): 433 to 1,038 s each on 16 vCPUs (AMD EPYC, Intel Xeon).", "r²SCAN relaxation in our DFT code, 3 runs (120 to 269 atoms): 189 to 1,370 s each on 16 vCPUs (AMD EPYC).", "r²SCAN single point in our DFT code (269 atoms): 1,930 s on 16 vCPUs (Intel Xeon).", "r²SCAN single point in our DFT code, 2 runs (120 to 121 atoms): 101 to 119 s each on 16 vCPUs (AMD EPYC)."]}